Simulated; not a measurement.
{"series": "A free film of HfO2 with faces that come from the fluorite cube's {110}, 4 layers of cations thick, at its crystal's own lattice, bare", "what_changes": "the phase and its face", "about": "These values are gathered from the members' own records, and the series may have further members that aren't given here. A pair of members is compared in the methods that have both. The methods disagree on it if two put it in opposite orders, each by more than any stated margin, and it's otherwise too close to tell if one is within that margin. Signs are counted likewise. A percentage is null where the mean size is within the margin. Agreement between methods doesn't show that they're right.", "quantities": [{"quantity": "the mean surface energy of its two faces, in J/m²", "methods_and_checks": ["Single points, in VASP unless another code is named, on r²SCAN+rVV10 structures that the learned potential PET-MAD searched, at 0 K with static nuclei. One-shot HSE06 is HSE06's energy and levels on r²SCAN+rVV10's orbitals, without self-consistency. r²SCAN+rVV10's bare surface energies, as means over Wulff shapes, against 17 measured on oxides, nearly all by calorimetry on powders: 28% off on average (our mark is 25%), and 7 are too large in size; the changes between them are 79% off (mark 50%), and 37 of 49 go the right way. This missed our marks. The measurements disagree too: monoclinic ZrO2 has 3.45 J/m² by its heat of solution (Radha et al., 2009), and 1.93 by that of adsorbing water (Drazin and Castro, 2015). r²SCAN+rVV10's shifts of the outer atoms, against 18 from diffraction on TiO2, Al2O3, MgO and ZnO: 64% off on average (our mark is 40%), and 12 are too large in size; 16 of 18 have the right sign. This missed our marks. A search with twice the effort, from another seed, found a lower form, by over 0.02 J/m², in 0 of 40 bare films that keep their phase. The largest gain was 0.00 J/m², or 0% of their mean surface energy. The records give the forms so found, but a film with no such start may have missed as much."], "members": [{"member": "monoclinic (P2₁/c), (-101)", "note": "It has left its phase, as it was cut."}, {"member": "monoclinic (P2₁/c), (011)", "r²SCAN+rVV10": 1.907, "r²SCAN": 1.682, "PBEsol": 1.564, "LDA": 1.757, "one-shot HSE06": 1.541, "HSE06": 1.536}, {"member": "monoclinic (P2₁/c), (110)", "r²SCAN+rVV10": 1.822, "r²SCAN": 1.593, "PBEsol": 1.462, "LDA": 1.654, "one-shot HSE06": 1.447, "HSE06": 1.441}, {"member": "polar orthorhombic (Pca2₁), (011)", "note": "A film that we count as having left this phase is 0.54 J/m² lower in r²SCAN+rVV10. Its faces have over 11 μC/cm² of uncancelled charge. Any faces with which it leaves its phase are passed over, so its faces needn't be those that it has at other thicknesses."}, {"member": "polar orthorhombic (Pca2₁), (101)", "note": "A film that we count as having left this phase is 0.19 J/m² lower in r²SCAN+rVV10. Its faces have over 11 μC/cm² of uncancelled charge. Any faces with which it leaves its phase are passed over, so its faces needn't be those that it has at other thicknesses."}, {"member": "polar orthorhombic (Pca2₁), (110)", "note": "A film that we count as having left this phase is 0.04 J/m² lower in r²SCAN+rVV10.", "r²SCAN+rVV10": 1.987, "r²SCAN": 1.743, "PBEsol": 1.602, "LDA": 1.794, "one-shot HSE06": 1.591, "HSE06": 1.584}, {"member": "tetragonal (P4₂/nmc), (100)", "note": "It has left its phase, as it was cut."}, {"member": "tetragonal (P4₂/nmc), (112)", "note": "It has left its phase, as it was cut."}], "agreement": {"margin": 0.02, "all methods": {"on_each_member's_sign": {"agree": 3, "disagree": 0}, "on_each_pair's_order": {"agree": 3, "disagree": 0}}, "r²SCAN against r²SCAN+rVV10": {"on_each_member's_sign": {"agree": 3, "disagree": 0}, "on_each_pair's_order": {"agree": 3, "disagree": 0}, "mean_difference": -0.233, "mean_absolute_difference_as_percent_of_the_mean_size": 12.2, "mean_absolute_difference_in_changes_between_members_as_percent_of_their_mean_size": 11.5}, "PBEsol against r²SCAN+rVV10": {"on_each_member's_sign": {"agree": 3, "disagree": 0}, "on_each_pair's_order": {"agree": 3, "disagree": 0}, "mean_difference": -0.363, "mean_absolute_difference_as_percent_of_the_mean_size": 19.0, "mean_absolute_difference_in_changes_between_members_as_percent_of_their_mean_size": 25.5}, "LDA against r²SCAN+rVV10": {"on_each_member's_sign": {"agree": 3, "disagree": 0}, "on_each_pair's_order": {"agree": 3, "disagree": 0}, "mean_difference": -0.17, "mean_absolute_difference_as_percent_of_the_mean_size": 8.9, "mean_absolute_difference_in_changes_between_members_as_percent_of_their_mean_size": 26.1}, "one-shot HSE06 against r²SCAN+rVV10": {"on_each_member's_sign": {"agree": 3, "disagree": 0}, "on_each_pair's_order": {"agree": 3, "disagree": 0}, "mean_difference": -0.379, "mean_absolute_difference_as_percent_of_the_mean_size": 19.9, "mean_absolute_difference_in_changes_between_members_as_percent_of_their_mean_size": 18.2}, "HSE06 against r²SCAN+rVV10": {"on_each_member's_sign": {"agree": 3, "disagree": 0}, "on_each_pair's_order": {"agree": 3, "disagree": 0}, "mean_difference": -0.385, "mean_absolute_difference_as_percent_of_the_mean_size": 20.2, "mean_absolute_difference_in_changes_between_members_as_percent_of_their_mean_size": 19.4}}}, {"quantity": "the film's energy over the compound's usual crystal, in meV per cation", "methods_and_checks": ["Single points, in VASP unless another code is named, on r²SCAN+rVV10 structures that the learned potential PET-MAD searched, at 0 K with static nuclei. One-shot HSE06 is HSE06's energy and levels on r²SCAN+rVV10's orbitals, without self-consistency. r²SCAN+rVV10's bare surface energies, as means over Wulff shapes, against 17 measured on oxides, nearly all by calorimetry on powders: 28% off on average (our mark is 25%), and 7 are too large in size; the changes between them are 79% off (mark 50%), and 37 of 49 go the right way. This missed our marks. The measurements disagree too: monoclinic ZrO2 has 3.45 J/m² by its heat of solution (Radha et al., 2009), and 1.93 by that of adsorbing water (Drazin and Castro, 2015). r²SCAN+rVV10's shifts of the outer atoms, against 18 from diffraction on TiO2, Al2O3, MgO and ZnO: 64% off on average (our mark is 40%), and 12 are too large in size; 16 of 18 have the right sign. This missed our marks. A search with twice the effort, from another seed, found a lower form, by over 0.02 J/m², in 0 of 40 bare films that keep their phase. The largest gain was 0.00 J/m², or 0% of their mean surface energy. The records give the forms so found, but a film with no such start may have missed as much."], "members": [{"member": "monoclinic (P2₁/c), (-101)", "note": "It has left its phase, as it was cut.", "r²SCAN+rVV10": 944.1, "r²SCAN": 834.7, "PBEsol": 756.2, "LDA": 845.4, "one-shot HSE06": 762.6, "HSE06": 760.2}, {"member": "monoclinic (P2₁/c), (011)", "r²SCAN+rVV10": 1109.2, "r²SCAN": 978.3, "PBEsol": 909.9, "LDA": 1022.0, "one-shot HSE06": 896.4, "HSE06": 893.4}, {"member": "monoclinic (P2₁/c), (110)", "r²SCAN+rVV10": 1077.0, "r²SCAN": 941.6, "PBEsol": 864.0, "LDA": 977.5, "one-shot HSE06": 855.0, "HSE06": 851.5}, {"member": "polar orthorhombic (Pca2₁), (011)", "note": "A film that we count as having left this phase is 0.54 J/m² lower in r²SCAN+rVV10. Its faces have over 11 μC/cm² of uncancelled charge. Any faces with which it leaves its phase are passed over, so its faces needn't be those that it has at other thicknesses.", "r²SCAN+rVV10": 1276.4, "r²SCAN": 1145.3, "PBEsol": 1072.3, "LDA": 1206.2, "one-shot HSE06": 1067.7, "HSE06": 1064.7}, {"member": "polar orthorhombic (Pca2₁), (101)", "note": "A film that we count as having left this phase is 0.19 J/m² lower in r²SCAN+rVV10. Its faces have over 11 μC/cm² of uncancelled charge. Any faces with which it leaves its phase are passed over, so its faces needn't be those that it has at other thicknesses.", "r²SCAN+rVV10": 1291.1, "r²SCAN": 1167.0, "PBEsol": 1086.7, "LDA": 1195.3, "one-shot HSE06": 1089.8, "HSE06": 1086.3}, {"member": "polar orthorhombic (Pca2₁), (110)", "note": "A film that we count as having left this phase is 0.04 J/m² lower in r²SCAN+rVV10.", "r²SCAN+rVV10": 1175.9, "r²SCAN": 1054.2, "PBEsol": 972.1, "LDA": 1070.1, "one-shot HSE06": 977.6, "HSE06": 974.1}, {"member": "tetragonal (P4₂/nmc), (100)", "note": "It has left its phase, as it was cut.", "r²SCAN+rVV10": 1004.5, "r²SCAN": 875.5, "PBEsol": 796.6, "LDA": 908.1, "one-shot HSE06": 797.9, "HSE06": 793.4}, {"member": "tetragonal (P4₂/nmc), (112)", "note": "It has left its phase, as it was cut.", "r²SCAN+rVV10": 1129.2, "r²SCAN": 1003.2, "PBEsol": 914.2, "LDA": 1017.3, "one-shot HSE06": 926.2, "HSE06": 921.1}], "agreement": {"margin": 3.0, "all methods": {"on_each_member's_sign": {"agree": 8, "disagree": 0}, "on_each_pair's_order": {"agree": 26, "disagree": 2}}, "r²SCAN against r²SCAN+rVV10": {"on_each_member's_sign": {"agree": 8, "disagree": 0}, "on_each_pair's_order": {"agree": 28, "disagree": 0}, "mean_difference": -126.0, "mean_absolute_difference_as_percent_of_the_mean_size": 11.2, "mean_absolute_difference_in_changes_between_members_as_percent_of_their_mean_size": 6.1}, "PBEsol against r²SCAN+rVV10": {"on_each_member's_sign": {"agree": 8, "disagree": 0}, "on_each_pair's_order": {"agree": 28, "disagree": 0}, "mean_difference": -204.0, "mean_absolute_difference_as_percent_of_the_mean_size": 18.2, "mean_absolute_difference_in_changes_between_members_as_percent_of_their_mean_size": 6.6}, "LDA against r²SCAN+rVV10": {"on_each_member's_sign": {"agree": 8, "disagree": 0}, "on_each_pair's_order": {"agree": 26, "disagree": 2}, "mean_difference": -95.7, "mean_absolute_difference_as_percent_of_the_mean_size": 8.5, "mean_absolute_difference_in_changes_between_members_as_percent_of_their_mean_size": 9.7}, "one-shot HSE06 against r²SCAN+rVV10": {"on_each_member's_sign": {"agree": 8, "disagree": 0}, "on_each_pair's_order": {"agree": 28, "disagree": 0}, "mean_difference": -204.0, "mean_absolute_difference_as_percent_of_the_mean_size": 18.1, "mean_absolute_difference_in_changes_between_members_as_percent_of_their_mean_size": 9.3}, "HSE06 against r²SCAN+rVV10": {"on_each_member's_sign": {"agree": 8, "disagree": 0}, "on_each_pair's_order": {"agree": 28, "disagree": 0}, "mean_difference": -208.0, "mean_absolute_difference_as_percent_of_the_mean_size": 18.5, "mean_absolute_difference_in_changes_between_members_as_percent_of_their_mean_size": 9.4}}}, {"quantity": "the film's gap, in eV", "methods_and_checks": ["Single points, in VASP unless another code is named, on r²SCAN+rVV10 structures that the learned potential PET-MAD searched, at 0 K with static nuclei. One-shot HSE06 is HSE06's energy and levels on r²SCAN+rVV10's orbitals, without self-consistency. The crystals' ionisation energies in HSE06, one-shot or self-consistent, against 9 from photoemission on oxides and GaN: 7% off on average (our mark is 10%), and 3 are too large in size; the changes between them are 71% off (mark 50%), and 24 of 27 go the right way. This missed our marks. A search with twice the effort, from another seed, found a lower form, by over 0.02 J/m², in 0 of 40 bare films that keep their phase. The largest gain was 0.00 J/m², or 0% of their mean surface energy. The records give the forms so found, but a film with no such start may have missed as much. One-shot gaps are wider than self-consistent ones by 10% in TiO2, 32% in CeO2, and within 5% of them in our other compounds that had both."], "members": [{"member": "monoclinic (P2₁/c), (-101)", "note": "It has left its phase, as it was cut.", "r²SCAN+rVV10": 4.71, "one-shot HSE06": 5.89, "HSE06": 5.74}, {"member": "monoclinic (P2₁/c), (011)", "r²SCAN+rVV10": 4.6, "one-shot HSE06": 5.58, "HSE06": 5.47}, {"member": "monoclinic (P2₁/c), (110)", "r²SCAN+rVV10": 4.39, "one-shot HSE06": 5.4, "HSE06": 5.27}, {"member": "polar orthorhombic (Pca2₁), (011)", "note": "A film that we count as having left this phase is 0.54 J/m² lower in r²SCAN+rVV10. Its faces have over 11 μC/cm² of uncancelled charge. Any faces with which it leaves its phase are passed over, so its faces needn't be those that it has at other thicknesses.", "r²SCAN+rVV10": 4.03, "one-shot HSE06": 5.01, "HSE06": 4.85}, {"member": "polar orthorhombic (Pca2₁), (101)", "note": "A film that we count as having left this phase is 0.19 J/m² lower in r²SCAN+rVV10. Its faces have over 11 μC/cm² of uncancelled charge. Any faces with which it leaves its phase are passed over, so its faces needn't be those that it has at other thicknesses.", "r²SCAN+rVV10": 3.31, "one-shot HSE06": 4.36, "HSE06": 4.18}, {"member": "polar orthorhombic (Pca2₁), (110)", "note": "A film that we count as having left this phase is 0.04 J/m² lower in r²SCAN+rVV10.", "r²SCAN+rVV10": 4.3, "one-shot HSE06": 5.27, "HSE06": 5.16}, {"member": "tetragonal (P4₂/nmc), (100)", "note": "It has left its phase, as it was cut.", "r²SCAN+rVV10": 4.22, "one-shot HSE06": 5.4, "HSE06": 5.29}, {"member": "tetragonal (P4₂/nmc), (112)", "note": "It has left its phase, as it was cut.", "r²SCAN+rVV10": 3.96, "one-shot HSE06": 5.14, "HSE06": 5.02}], "agreement": {"margin": 0.05, "all methods": {"on_each_member's_sign": {"agree": 8, "disagree": 0}, "on_each_pair's_order": {"agree": 25, "disagree": 2, "too_close_to_tell": 1}}, "one-shot HSE06 against r²SCAN+rVV10": {"on_each_member's_sign": {"agree": 8, "disagree": 0}, "on_each_pair's_order": {"agree": 25, "disagree": 2, "too_close_to_tell": 1}, "mean_difference": 1.07, "mean_absolute_difference_as_percent_of_the_mean_size": 25.4, "mean_absolute_difference_in_changes_between_members_as_percent_of_their_mean_size": 22.0}, "HSE06 against r²SCAN+rVV10": {"on_each_member's_sign": {"agree": 8, "disagree": 0}, "on_each_pair's_order": {"agree": 25, "disagree": 2, "too_close_to_tell": 1}, "mean_difference": 0.932, "mean_absolute_difference_as_percent_of_the_mean_size": 22.3, "mean_absolute_difference_in_changes_between_members_as_percent_of_their_mean_size": 22.9}}}, {"quantity": "the crystal's ionisation energy through the film's faces, as their mean, in eV", "methods_and_checks": ["Single points, in VASP unless another code is named, on r²SCAN+rVV10 structures that the learned potential PET-MAD searched, at 0 K with static nuclei. One-shot HSE06 is HSE06's energy and levels on r²SCAN+rVV10's orbitals, without self-consistency. The crystals' ionisation energies in HSE06, one-shot or self-consistent, against 9 from photoemission on oxides and GaN: 7% off on average (our mark is 10%), and 3 are too large in size; the changes between them are 71% off (mark 50%), and 24 of 27 go the right way. This missed our marks. A search with twice the effort, from another seed, found a lower form, by over 0.02 J/m², in 0 of 40 bare films that keep their phase. The largest gain was 0.00 J/m², or 0% of their mean surface energy. The records give the forms so found, but a film with no such start may have missed as much. One-shot gaps are wider than self-consistent ones by 10% in TiO2, 32% in CeO2, and within 5% of them in our other compounds that had both."], "members": [{"member": "monoclinic (P2₁/c), (-101)", "note": "It has left its phase, as it was cut."}, {"member": "monoclinic (P2₁/c), (011)", "r²SCAN+rVV10": 6.39, "one-shot HSE06": 7.13, "HSE06": 7.06}, {"member": "monoclinic (P2₁/c), (110)", "r²SCAN+rVV10": 6.24, "one-shot HSE06": 6.98, "HSE06": 6.92}, {"member": "polar orthorhombic (Pca2₁), (011)", "note": "A film that we count as having left this phase is 0.54 J/m² lower in r²SCAN+rVV10. Its faces have over 11 μC/cm² of uncancelled charge. Any faces with which it leaves its phase are passed over, so its faces needn't be those that it has at other thicknesses."}, {"member": "polar orthorhombic (Pca2₁), (101)", "note": "A film that we count as having left this phase is 0.19 J/m² lower in r²SCAN+rVV10. Its faces have over 11 μC/cm² of uncancelled charge. Any faces with which it leaves its phase are passed over, so its faces needn't be those that it has at other thicknesses."}, {"member": "polar orthorhombic (Pca2₁), (110)", "note": "A film that we count as having left this phase is 0.04 J/m² lower in r²SCAN+rVV10.", "r²SCAN+rVV10": 6.25, "one-shot HSE06": 7.0, "HSE06": 6.94}, {"member": "tetragonal (P4₂/nmc), (100)", "note": "It has left its phase, as it was cut."}, {"member": "tetragonal (P4₂/nmc), (112)", "note": "It has left its phase, as it was cut."}], "agreement": {"margin": 0.05, "all methods": {"on_each_member's_sign": {"agree": 3, "disagree": 0}, "on_each_pair's_order": {"agree": 2, "disagree": 0, "too_close_to_tell": 1}}, "one-shot HSE06 against r²SCAN+rVV10": {"on_each_member's_sign": {"agree": 3, "disagree": 0}, "on_each_pair's_order": {"agree": 2, "disagree": 0, "too_close_to_tell": 1}, "mean_difference": 0.743, "mean_absolute_difference_as_percent_of_the_mean_size": 11.8, "mean_absolute_difference_in_changes_between_members_as_percent_of_their_mean_size": 6.7}, "HSE06 against r²SCAN+rVV10": {"on_each_member's_sign": {"agree": 3, "disagree": 0}, "on_each_pair's_order": {"agree": 2, "disagree": 0, "too_close_to_tell": 1}, "mean_difference": 0.68, "mean_absolute_difference_as_percent_of_the_mean_size": 10.8, "mean_absolute_difference_in_changes_between_members_as_percent_of_their_mean_size": 13.3}}}, {"quantity": "the mean surface stress, in N/m", "methods_and_checks": ["Single points, in VASP unless another code is named, on r²SCAN+rVV10 structures that the learned potential PET-MAD searched, at 0 K with static nuclei. One-shot HSE06 is HSE06's energy and levels on r²SCAN+rVV10's orbitals, without self-consistency. It hasn't been checked against measurements. A search with twice the effort, from another seed, found a lower form, by over 0.02 J/m², in 0 of 40 bare films that keep their phase. The largest gain was 0.00 J/m², or 0% of their mean surface energy. The records give the forms so found, but a film with no such start may have missed as much."], "members": [{"member": "monoclinic (P2₁/c), (-101)", "note": "It has left its phase, as it was cut."}, {"member": "monoclinic (P2₁/c), (011)", "r²SCAN+rVV10": -0.39}, {"member": "monoclinic (P2₁/c), (110)", "r²SCAN+rVV10": -0.12}, {"member": "polar orthorhombic (Pca2₁), (011)", "note": "A film that we count as having left this phase is 0.54 J/m² lower in r²SCAN+rVV10. Its faces have over 11 μC/cm² of uncancelled charge. Any faces with which it leaves its phase are passed over, so its faces needn't be those that it has at other thicknesses."}, {"member": "polar orthorhombic (Pca2₁), (101)", "note": "A film that we count as having left this phase is 0.19 J/m² lower in r²SCAN+rVV10. Its faces have over 11 μC/cm² of uncancelled charge. Any faces with which it leaves its phase are passed over, so its faces needn't be those that it has at other thicknesses."}, {"member": "polar orthorhombic (Pca2₁), (110)", "note": "A film that we count as having left this phase is 0.04 J/m² lower in r²SCAN+rVV10.", "r²SCAN+rVV10": -1.06}, {"member": "tetragonal (P4₂/nmc), (100)", "note": "It has left its phase, as it was cut."}, {"member": "tetragonal (P4₂/nmc), (112)", "note": "It has left its phase, as it was cut."}]}, {"quantity": "the vacuum's level beside the polarisation's negative face, over that beside its positive one, in eV", "methods_and_checks": ["Single points, in VASP unless another code is named, on r²SCAN+rVV10 structures that the learned potential PET-MAD searched, at 0 K with static nuclei. One-shot HSE06 is HSE06's energy and levels on r²SCAN+rVV10's orbitals, without self-consistency. It hasn't been checked against measurements. A search with twice the effort, from another seed, found a lower form, by over 0.02 J/m², in 0 of 40 bare films that keep their phase. The largest gain was 0.00 J/m², or 0% of their mean surface energy. The records give the forms so found, but a film with no such start may have missed as much."], "members": [{"member": "polar orthorhombic (Pca2₁), (011)", "note": "A film that we count as having left this phase is 0.54 J/m² lower in r²SCAN+rVV10. Its faces have over 11 μC/cm² of uncancelled charge. Any faces with which it leaves its phase are passed over, so its faces needn't be those that it has at other thicknesses.", "r²SCAN+rVV10": 0.68, "r²SCAN": 0.68, "PBEsol": 0.62, "LDA": 0.61}, {"member": "polar orthorhombic (Pca2₁), (101)", "note": "A film that we count as having left this phase is 0.19 J/m² lower in r²SCAN+rVV10. Its faces have over 11 μC/cm² of uncancelled charge. Any faces with which it leaves its phase are passed over, so its faces needn't be those that it has at other thicknesses.", "r²SCAN+rVV10": 1.14, "r²SCAN": 1.14, "PBEsol": 1.05, "LDA": 1.04}], "agreement": {"margin": 0.05, "all methods": {"on_each_member's_sign": {"agree": 2, "disagree": 0}, "on_each_pair's_order": {"agree": 1, "disagree": 0}}, "r²SCAN against r²SCAN+rVV10": {"on_each_member's_sign": {"agree": 2, "disagree": 0}, "on_each_pair's_order": {"agree": 1, "disagree": 0}, "mean_difference": 0.0, "mean_absolute_difference_as_percent_of_the_mean_size": 0.0, "mean_absolute_difference_in_changes_between_members_as_percent_of_their_mean_size": 0.0}, "PBEsol against r²SCAN+rVV10": {"on_each_member's_sign": {"agree": 2, "disagree": 0}, "on_each_pair's_order": {"agree": 1, "disagree": 0}, "mean_difference": -0.075, "mean_absolute_difference_as_percent_of_the_mean_size": 8.2, "mean_absolute_difference_in_changes_between_members_as_percent_of_their_mean_size": 6.5}, "LDA against r²SCAN+rVV10": {"on_each_member's_sign": {"agree": 2, "disagree": 0}, "on_each_pair's_order": {"agree": 1, "disagree": 0}, "mean_difference": -0.085, "mean_absolute_difference_as_percent_of_the_mean_size": 9.3, "mean_absolute_difference_in_changes_between_members_as_percent_of_their_mean_size": 6.5}}}, {"quantity": "the polar shift in the film's middle, as a percentage of the crystal's", "methods_and_checks": ["Single points, in VASP unless another code is named, on r²SCAN+rVV10 structures that the learned potential PET-MAD searched, at 0 K with static nuclei. One-shot HSE06 is HSE06's energy and levels on r²SCAN+rVV10's orbitals, without self-consistency. It hasn't been checked against measurements. A search with twice the effort, from another seed, found a lower form, by over 0.02 J/m², in 0 of 40 bare films that keep their phase. The largest gain was 0.00 J/m², or 0% of their mean surface energy. The records give the forms so found, but a film with no such start may have missed as much."], "members": [{"member": "polar orthorhombic (Pca2₁), (011)", "note": "A film that we count as having left this phase is 0.54 J/m² lower in r²SCAN+rVV10. Its faces have over 11 μC/cm² of uncancelled charge. Any faces with which it leaves its phase are passed over, so its faces needn't be those that it has at other thicknesses.", "r²SCAN+rVV10": 51.0}, {"member": "polar orthorhombic (Pca2₁), (101)", "note": "A film that we count as having left this phase is 0.19 J/m² lower in r²SCAN+rVV10. Its faces have over 11 μC/cm² of uncancelled charge. Any faces with which it leaves its phase are passed over, so its faces needn't be those that it has at other thicknesses.", "r²SCAN+rVV10": 64.0}, {"member": "polar orthorhombic (Pca2₁), (110)", "note": "A film that we count as having left this phase is 0.04 J/m² lower in r²SCAN+rVV10.", "r²SCAN+rVV10": 88.0}]}]}